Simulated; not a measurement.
{"formula": "TiV3In2C2", "space_group": "P3m1", "property": "magnetic ground state among collinear orders", "method": {"name": "r²SCAN", "program": "dft", "known_error": "On metals of V to Ni other than oxides and halides in our tests, it told rightly whether a magnet has a net moment or is an antiferromagnet in 82 of 96, made strong magnets' net moments 14% too large on average, and gave moments to 13 of 22 that have no magnetic order. Its competing phases and elements may have used any of our builds. Put on one zero, their energies agreed within 0.13 meV per atom in nine of ten, but about one magnetic run in fifty ended in another state."}, "notes": ["The moments are spins alone, and a site's is that within a sphere whose radius is about 0.4 of its atom's shortest bond.", "A label such as V1 counts that element's sites, in the structure's order.", "Plain r²SCAN's moments in the antiferromagnetic metals that we tested were about right where the measured ones are large, but 1 to 2 μB too high where those are about 2 μB or less. Plain r²SCAN also gives moments, small or large, to many metals that have no magnetic order."], "caution": "Some of these results are doubtful; see the notes after them.", "values": {"magnetic_order": "antiferromagnetic", "kind_of_order_is_decided_in_this_method": true, "net_moment_μB_per_formula_unit": 0.0, "site_moments_μB": {"V1": [0.26, -0.26], "V2": [0.28, -0.28], "V3": [0.49, -0.49], "C2": [0.04, -0.04]}, "list_of_orders": [{"order": "the ground state's order (spins opposed in all of the V1–V2 pairs at 2.70 Å and all of the V2–V3 pairs at 4.65 Å)", "energy_meV_per_magnetic_atom": -0.1}, {"order": "parallel spins (0.2 to 0.5 μB on only 2/3 of the V)", "energy_meV_per_magnetic_atom": 0}, {"order": "no moments", "energy_meV_per_magnetic_atom": 6.7}]}, "structure": {"cell": {"a": 3.041, "c": 13.674}, "sites": [["Ti", "1a", 0, 0, 0], ["V", "1a", 0, 0, 0.3485], ["V", "1b", "1/3", "2/3", 0.4998], ["V", "1b", "1/3", "2/3", 0.8402], ["In", "1a", 0, 0, 0.6701], ["In", "1b", "1/3", "2/3", 0.1784], ["C", "1c", "2/3", "1/3", 0.4239], ["C", "1c", "2/3", "1/3", 0.9165]], "relaxed_in": "r²SCAN", "starting_structure": "a calculated one from the Open Quantum Materials Database"}, "ground_state": {"method": "r²SCAN", "program": "dft", "energy_above_hull_meV_per_atom": 5}, "notes_on_the_results": {"notes": ["By their coarse meshes of k-points, the list's energies can be several meV off.", "Spins are opposed in all of the V1–V2 pairs at 2.71 Å and in none of the V1–V1 pairs at 3.04 Å. The spins form alternating (001) layers, 2.1 to 7.0 Å apart. DFT often gives a metal weak moments that the real one lacks, so this one's may not be real.", "This is the lowest state found from 11 collinear starts. The list's distances and energies, per V, are from rougher runs with fewer k-points, on the structure relaxed from parallel spins. With the two compared states relaxed and with the full k-points, this state lies 0.8 meV per V below the state that parallel spins led to."]}}